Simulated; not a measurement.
{"formula": "Cs2LiBiCl6", "space_group": "Fm-3m", "property": "spin–orbit splittings at the band edges", "method": {"name": "r²SCAN with spin–orbit coupling", "program": "dft", "known_error": "In our tests on 11 semiconductors with no atom heavier than tellurium, r²SCAN's split-off energies were typically 5% under the measured ones (in Carrier and Wei, arXiv:cond-mat/0403409), while its gaps are usually too narrow, and its spin splittings have had only one test against measurement (Sakano et al., arXiv:1205.3005)."}, "notes": ["The bands, and so the gap, were made self-consistent with spin–orbit coupling, with no atom moved.", "The crystal has an inversion, which with time reversal keeps every level twofold, so no band's spins are split.", "Coordinates of k are in the reciprocal axes of the conventional cell.", "The remaining notes are on the crystal's structure and ground state.", "Without spin–orbit coupling, the gap in r²SCAN+rVV10 of a compound of Pb, Bi or Po can be far wider than the real one, as it is in PbTe and Bi₂Te₃.", "With spin–orbit coupling a gap in r²SCAN+rVV10 is usually too narrow, so it needn't be nearer the real one than the gap without."], "structure": {"cell": {"a": 10.498}, "sites": [["Cs", "8c", 0.25, 0.25, 0.25], ["Li", "4a", 0, 0, 0], ["Bi", "4b", 0.5, 0.5, 0.5], ["Cl", "24e", 0.2432, 0, 0]], "relaxed_in": "r²SCAN+rVV10", "starting_structure": "a calculated one from the Materials Project"}, "values": {"r²SCAN_gap_without_the_coupling_eV": 4.05, "r²SCAN_gap_with_the_coupling_eV": 2.9, "valence_top_at": "near k = (1, 0.02, 0.02)", "conduction_bottom_at": "Γ", "valence_spin_splitting_meV": 0, "valence_spin_splitting_coefficient_α_eV_Å": 0, "conduction_spin_splitting_meV": 0, "conduction_spin_splitting_coefficient_α_eV_Å": 0}, "ground_state": {"method": "r²SCAN+rVV10", "program": "dft", "energy_above_hull_meV_per_atom": 0, "magnetic_order": "none"}, "notes_on_the_results": {"notes": ["Without the coupling, the conduction edge at L has three levels within 1.04 eV. With it, the second pair of levels there lies 1.81 eV higher than the first, and the third 2.39 eV higher. The closest fit to one threefold level has a split-off energy of 1.88 eV. That doesn't count as a value, since levels so far apart may be unrelated, and fit by chance.", "Without the coupling, the valence edge isn't a threefold level that lies clear of the other bands, so it gets no split-off energy."]}, "run_times": {"this_property": ["r²SCAN single point, 2 runs (10 atoms): 4 s (3×3×3 k-mesh) and 6 s (5×5×5 k-mesh) on 4 vCPUs (AMD EPYC).", "r²SCAN single point with band energies, 2 runs (10 atoms, 3×3×3 k-mesh): 6 s (bands at 6 k-points) and 8 s (bands at 22 k-points) on 4 vCPUs (AMD EPYC).", "r²SCAN+SOC single point with band energies (10 atoms, 3×3×3 k-mesh, with a search for the band edges over many further k-points): 6 s on 16 vCPUs (AMD EPYC).", "Together these used 3.2 vCPU-minutes."]}}